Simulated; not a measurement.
{"film": "hydrogenated amorphous silicon carbide (SiC:H) with 42% H", "guest": "K", "method": "Plane-wave PAW DFT in our DFT code, at Γ, in fixed periodic cells with one added atom of the guest. Many starts were proposed by a learned potential, and r²SCAN found every structure here, with a cutoff of 330 eV, coarse grids and a held total spin. Energies are single points at those structures, with a free spin and the program's search for lower electronic states, in r²SCAN, r²SCAN+rVV10 and PBEsol at 570 eV, and in HSE06 and DD-PBE0 at 510 eV. (The cutoffs are smooth, and the program's warnings quote their upper ends, 10% higher.) Another method may prefer another site, spin or path than r²SCAN's. DD-PBE0 is PBE0 with 1/ε∞ of exact exchange, here 0.24. A full shell with a wide gap was tested for a magnetic state only in r²SCAN. There is no spin–orbit coupling, and no thermal or zero-point term. A cell's highest filled and lowest empty Kohn–Sham levels are given where they lie at the guest, shifted for its images, which can put them outside the gap.", "cells": "The film is modelled by 5 periodic cells, with no surface, which were chosen from 12 for a low energy and a wide gap. Each was built from chosen groups, with no dangling bond, by Wooten, Winer and Weaire's bond switching on our own rough springs, at a chosen 1.95 g/cm³, so its chemistry is assumed, and a deposited film has more defects. The learned potential PET-MAD-S 1.6 then relaxed each, with or without a brief anneal, and kept whichever of 70 or more local disturbances lowered it, and r²SCAN+rVV10 relaxed it to zero stress. This record uses 3 of them.", "check_against_measurements": "We found no measured energy of solution or charge level to check these against. Ten ions' bonds in silica, two silicate glasses and As₂Se₃ were a mean of 3.7% from those in X-ray absorption, and mostly too long, which missed our mark of 3%. The measured ions have compensating charges nearby, which these lack, and six are in a glass of another composition.", "known_errors": "Cells scatter by a median 0.14 eV, and in 10 trials another seed's first search moved the stablest energy by a mean of 0.15 eV (each about 6% of a typical one), and at worst by 0.65 eV. In cells four times as large, 9 energies at charge +1 moved by a mean of 0.02 eV (about 1%), 16 at +2 by 0.10 eV (2%), and 10 at higher charges by 0.25 eV (5%), and at worst by 0.53 eV. About a tenth of charged sites have a potential that is centred away from the guest, and can be further off. VASP's r²SCAN, at the same structures, differed from 21 energies of solution by a mean of 0.04 eV (1.5%). A search twice as hard found a site over 0.1 eV lower for 16 of 81 charges, and ended that much higher for 3. Real films have rarer and deeper sites, and other defects, than a few small cells do, and their density may differ.", "film_alone": {"atoms_in_a_cell": {"Si": 40, "C": 44, "H": 60}, "density_g_per_cm3": 1.98, "r²SCAN_permittivity_at_Γ_as_a_median_of_three_cells": {"static": 5.76, "optical": 4.25}, "gap_at_Γ_eV": {"r²SCAN": 3.09, "r²SCAN+rVV10": 3.06, "PBEsol": 2.67, "HSE06": 3.7, "DD-PBE0": 4.37}}, "definitions": "An energy of solution is that of moving one atom from its own crystal (bcc K, relaxed in each semilocal method on a dense mesh), or from the vacuum, to the lowest site found in a cell. Any electrons go to or from the middle of that method's gap. A real contact sets another Fermi level, and each eV higher adds the charge × 1 eV, so a negative energy needn't mean that the metal dissolves. A charge is the whole cell's, and needn't be the guest's oxidation state. Its images are corrected by Kumagai and Oba's scheme. Charges from 0 to +1 were tried. A learned potential relaxed over 100 starts in a cell, in its voids and its bonds, and at each charge r²SCAN relaxed the lowest few and some others. The guest replaces no atom, so a slow reaction with the film could end lower. A charge has values only if r²SCAN leaves no loose electron, hole or spin in the film in at least half of the cells, though the film's own bonds may take up or give a pair of electrons. A level under 0 or over the gap lies in a band. Two of the film's atoms count as bonded up to 0.33 Å over their covalent radii's sum, unless both are Si, Ge, B or P and they share two or more N, O or C neighbours. A bond is listed as broken or made only if their distance also changes by over 0.5 Å, and a metal's contacts with metals, Si or Ge aren't listed.", "stablest_charge_at_mid-gap": {"r²SCAN": "+1", "r²SCAN+rVV10": "+1", "PBEsol": "+1", "HSE06": "+1", "DD-PBE0": "+1"}, "its_mean_energy_of_solution_eV": {"from_its_crystal": {"r²SCAN": -0.44, "r²SCAN+rVV10": -0.62, "PBEsol": -0.33}, "from_the_free_atom": {"r²SCAN": -1.28, "r²SCAN+rVV10": -1.53, "PBEsol": -1.26, "HSE06": -1.12, "DD-PBE0": -1.12}}, "references'_moments_μB": {"the_free_atom": 1.0}, "methods_agree_on": {"the_sign_from_its_crystal": true, "the_sign_from_the_free_atom": true}, "by_charge": {"+1": {"mean_from_its_crystal_eV": {"r²SCAN": -0.44, "r²SCAN+rVV10": -0.62, "PBEsol": -0.33}, "mean_from_the_free_atom_eV": {"r²SCAN": -1.28, "r²SCAN+rVV10": -1.53, "PBEsol": -1.26, "HSE06": -1.12, "DD-PBE0": -1.12}, "r²SCAN_lowest_sites": {"cell 1": {"from_its_crystal_eV": -0.48, "charge_correction_in_that_eV": 0.37, "film's_bonds_changed": {"broken": {"Si–C": 3, "Si–H": 1}, "made": {"Si–C": 2, "C–H": 1}}, "neighbours_Å": "H 2.31, H 2.48, H 2.60, H 2.66, H 2.67, H 2.73, H 2.82, H 2.82, H 2.91", "cell's_moment_μB": 0, "atoms_within_3.6_Å_of_the_guest_xyz": "H 1.50 0.52 -1.67; H -2.14 -1.23 0.32; H -0.49 0.50 2.50; H 1.42 1.24 1.88; H 1.09 -1.90 1.53; H -1.11 2.50 0.11; H -0.61 2.01 -1.87; H -2.47 1.34 0.22; H 1.62 2.41 -0.26; H -1.20 -1.13 2.43; H 3.09 0.16 0.43; C -0.68 -0.41 3.07; H -2.53 0.71 -1.80; C -2.20 2.38 0.07; H 1.17 -1.60 -2.60; H -1.83 -0.59 -2.74; H 3.13 -0.88 -0.95; C -2.73 -0.29 -2.19; Si -3.09 -1.51 -0.81; Si 1.58 1.46 -2.82"}, "cell 2": {"from_its_crystal_eV": -0.31, "charge_correction_in_that_eV": 0.34, "film's_bonds_changed": "none", "neighbours_Å": "H 2.42, H 2.48, H 2.50, H 2.56, H 2.59, H 2.60, H 2.85", "cell's_moment_μB": 0, "atoms_within_3.6_Å_of_the_guest_xyz": "H -0.18 1.74 1.67; H -0.39 -1.79 1.67; H 0.73 -0.76 -2.27; H 1.53 -1.78 -1.04; H 1.71 1.94 -0.03; H -2.26 -1.29 0.03; H -1.20 2.34 -1.10; C 1.62 -1.34 -2.04; H 1.79 -0.57 2.29; H -1.79 0.87 -2.20; C -0.91 2.54 1.58; C 0.33 -2.60 1.80; H -1.64 -0.84 -2.61; H 0.99 1.15 -2.82; Si -2.03 2.54 0.12; Si -3.23 -0.44 -0.74; C -2.36 -0.05 -2.37; H -0.58 -3.37 -0.61; C -3.33 1.19 0.19; H 3.30 -1.38 0.08"}, "cell 3": {"from_its_crystal_eV": -0.52, "charge_correction_in_that_eV": 0.37, "film's_bonds_changed": "none", "neighbours_Å": "H 2.55, H 2.59, H 2.60, H 2.78, H 2.84, H 2.92, H 2.92", "cell's_moment_μB": 0, "atoms_within_3.6_Å_of_the_guest_xyz": "H 0.77 2.39 -0.44; H 0.90 -2.39 -0.45; H -1.23 -2.20 0.65; H -1.98 -1.67 -1.00; H 0.45 -0.98 -2.62; H -1.63 2.27 -0.84; H -2.02 -0.26 -2.09; H 0.24 2.84 1.15; H 2.80 1.25 -0.45; H 0.61 -1.49 2.71; C 0.52 3.26 0.17; C -2.43 -1.25 -1.90; H 2.34 0.32 2.40; H 0.41 2.55 -2.29; C 1.52 -2.94 -1.17; H -1.28 0.53 3.26"}}}}, "charges_with_no_value": {"0": "In r²SCAN much of the spin lies in the film, away from the guest, in most or all of the cells."}, "doubts": ["Some of these results are doubtful; see the notes after them."], "notes_on_the_results": {"doubts": ["At charge +1 in cell 1, the film ends 0.70 eV lower in r²SCAN once the guest is taken out again, and that gain isn't counted."]}, "run_times": ["the guest's starting places, by geometry alone, 3 runs: 18 to 24 s each on 4 vCPUs (AMD EPYC).", "relaxations with a learned potential, and not DFT, 12 runs (145 atoms): 5 to 34 s each on one shared H100.", "relaxations at each charge, in r²SCAN at the searches' cutoff, in our DFT code, 3 runs (145 atoms): 535 to 797 s each on 8 vCPUs (AMD EPYC).", "single points in r²SCAN, then r²SCAN+rVV10, then PBEsol, with the search for lower states, in our DFT code, 6 runs (144 to 145 atoms): 31 to 99 s each on 8 vCPUs (AMD EPYC, Intel Xeon).", "single points in HSE06, then DD-PBE0, with the search for lower states, in our DFT code, 6 runs (144 to 145 atoms): 13 to 23 s each on one H200.", "relaxations at each charge, in r²SCAN at the searches' cutoff, in our DFT code: 3 s on 4 vCPUs (AMD EPYC).", "relaxations of the film with the guest taken out, in r²SCAN at the searches' cutoff, in our DFT code, 4 runs (144 atoms): 45 to 74 s each on 4 vCPUs (AMD EPYC).", "single points in r²SCAN, with the search for lower states, in our DFT code, 2 runs (144 atoms): 52 to 95 s each on 8 vCPUs (AMD EPYC 9755, Intel Xeon).", "the free atom in r²SCAN, in our DFT code (1 atoms): 40 s on 8 vCPUs (AMD EPYC).", "the free atom in r²SCAN+rVV10, in our DFT code (1 atoms): 37 s on 8 vCPUs (AMD EPYC).", "the free atom in PBEsol, in our DFT code (1 atoms): 19 s on 8 vCPUs (AMD EPYC).", "the free atom in HSE06, in our DFT code (1 atoms): 25 s on 8 vCPUs (AMD EPYC).", "the free atom in DD-PBE0, in our DFT code (1 atoms): 29 s on 8 vCPUs (AMD EPYC).", "the guest's own crystal, relaxed in r²SCAN, in our DFT code (1 atoms): 12 s on 8 vCPUs (AMD EPYC).", "the guest's own crystal, relaxed in r²SCAN+rVV10, in our DFT code (1 atoms): 15 s on 8 vCPUs (AMD EPYC).", "the guest's own crystal, relaxed in PBEsol, in our DFT code (1 atoms): 11 s on 8 vCPUs (AMD EPYC)."]}